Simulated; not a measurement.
{"formula": "Rh3PdZn4", "space_group": "P4/mmm", "property": "orbital make-up of the electronic states", "method": {"name": "r²SCAN, with Löwdin's projections of the states", "program": "our DFT code", "known_error": "In our tests on 61 crystals, our DFT code and VASP agreed within 0.05 eV on a centre and 1 point on a share nine times in ten, but another choice of orbitals often changes a share by 10 to 60% of itself, and typically moves a centre by 0.1 eV, or by 0.3 for an early metal's d and 0.7 for a metal's p."}, "notes": ["Our DFT code projects the states on free atoms' orbitals, made orthogonal by Löwdin's method, and our own script averages over energy, so counts and shares are approximate.", "A shell's centre is the mean energy of the middle 80% of its filled states, over all its element's atoms, and its marks are the means around their 10% and 90% points. Its count includes its share of the bonds, so a formally empty shell has one too.", "In our tests against measurement (in arXiv:1505.05245 and arXiv:2007.11150), r²SCAN put the d states of Zn and Cd 1.6 to 3.2 eV too high.", "Energies are from the Fermi level, and states are counted down to −12 eV, or −17 for Zn 3d. A shell may have gaps between its marks, so its centre is a mean and needn't be a level. Weight in a distant band can pull a mark far out, and the centre too.", "Densities of states are of both spins, and are converged to about 5%, except beside narrow peaks and in dips. Those at the Fermi level are averaged over about 0.1 eV, so beside a steep edge they take in its tail.", "The rest of the states lies in shells that aren't named, such as most elements' outer s, or in no orbital, as between the atoms. Most metals' empty p shells aren't projected on, so their neighbours' counts and shares take in part of that weight."], "structure": {"cell": {"a": 2.999, "c": 11.95}, "sites": [["Rh", "1a", 0, 0, 0], ["Rh", "2g", 0, 0, 0.2484], ["Pd", "1b", 0, 0, 0.5], ["Zn", "2h", 0.5, 0.5, 0.1238], ["Zn", "2h", 0.5, 0.5, 0.3695]], "relaxed_in": "r²SCAN", "starting_structure": "a calculated one from the Alexandria database"}, "values": {"filled_shells": {"Rh 4d": {"electrons_per_atom": 8.7, "centre_eV": -1.96, "lower_mark_eV": -4.7, "upper_mark_eV": -0.5}, "Pd 4d": {"electrons_per_atom": 9.6, "centre_eV": -3.04, "lower_mark_eV": -5.3, "upper_mark_eV": -1.5}, "Zn 3d": {"electrons_per_atom": 10.0, "centre_eV": -6.84, "lower_mark_eV": -7.3, "upper_mark_eV": -5.9}}, "states_at_the_fermi_level_per_eV_per_atom": 0.37, "mean_states_per_eV_per_atom_in_ranges_from_the_fermi_level": {"−1.5 to 0 eV": 1.13, "−0.3 to 0 eV": 0.47, "0 to 0.3 eV": 0.35, "0 to 1.5 eV": 0.24}, "shares_at_the_fermi_level_percent": {"Rh 4d": 67, "Pd 4d": 5, "Zn 3d": 2, "the rest": 26}, "states_at_the_fermi_level_per_eV_per_atom_of_its_element": {"Rh 4d": 0.65, "Pd 4d": 0.14, "Zn 3d": 0.016}}, "ground_state": {"method": "r²SCAN", "program": "our DFT code", "energy_above_hull_meV_per_atom": 1, "magnetic_order": "none"}, "notes_on_the_results": {"notes": ["Within 1.5 eV of the Fermi level the density of states, per eV and atom and averaged over about 0.1 eV, is highest (1.44) at −0.55 eV. Within 1.5 eV of the Fermi level it is lowest (0.16) at +0.85 eV."]}, "run_times": {"this_property": ["Our DFT code, r²SCAN single point with density of states (8 atoms, 432 k-points, 2,904-point k-mesh for the density of states): 12 s on 16 vCPUs (AMD EPYC)."]}}